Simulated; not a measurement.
{"formula": "TlScSe2", "space_group": "R-3m", "property": "relaxed structure and formation energy", "method": {"name": "r²SCAN+rVV10", "program": "our DFT code", "known_error": "On compounds with a large volume per atom in our tests, it missed measured formation enthalpies by 0.06 eV per atom and volumes by 1.7% on average. Its competing phases and elements may have used one too. Put on one zero, their energies agreed within 0.13 meV per atom in nine of ten, but about one magnetic run in fifty ended in another state."}, "notes": ["A learned potential took the relaxation's first steps, and DFT finished it. No distortion of lower symmetry was looked for, except any that an order of spins or orbitals brings, so the crystal may be unstable against one.", "The values with spin–orbit coupling rest on a further run, with no atom moved. All the others leave it out. In our tests on six compounds, our DFT code and VASP differed by 0.01 eV per atom on average in the coupling's effect on the formation energy.", "The hull is built from a list of measured and predicted phases of these elements, in the same method. Most of those were relaxed by a learned potential and then loosely by DFT, which in a few left the potential's cell as it was.", "In our tests the cohesive energies of 22 transition metals missed by 0.4 eV per atom on average, and a compound carries its elements' errors in proportion.", "Without spin–orbit coupling, which lowers free atoms of Tl, Pb, Bi and Po, the cohesive energy is too high.", "The formation energy is relative to hcp Tl, hcp Sc (ferromagnetic in r²SCAN+rVV10, unlike the real metal; the moments lower that metal by about 40 meV per Sc atom) and trigonal Se.", "Without spin–orbit coupling, a narrow gap in r²SCAN+rVV10 of a compound of Sb, Te, Hg or Tl can be too wide as well as too narrow.", "With spin–orbit coupling a gap in r²SCAN+rVV10 is usually too narrow, so it needn't be nearer the real one than the gap without."], "caution": "Some of these results are doubtful; see the notes after them.", "structure": {"cell": {"a": 3.931, "c": 22.995}, "sites": [["Tl", "3a", 0, 0, 0], ["Sc", "3b", 0, 0, 0.5], ["Se", "6c", 0, 0, 0.232]], "relaxed_in": "r²SCAN+rVV10", "before_relaxation": {"source": "a calculated one from the Materials Project", "space_group": "R-3m", "cell": {"a": 3.968, "c": 23.078}, "sites": [["Tl", "3a", 0, 0, 0], ["Sc", "3b", 0, 0, 0.5], ["Se", "6c", 0, 0, 0.2315]]}}, "values": {"formation_energy_eV_per_atom": -1.457, "energy_above_hull_meV_per_atom": 0, "cohesive_energy_eV_per_atom": 4.45, "band_gap_eV": 0.8, "gap_is_direct": false, "least_direct_gap_eV": 1.35, "density_g_per_cm3": 6.59, "volume_Å3_per_atom": 25.64, "magnetic_order": "none", "formation_energy_with_spin_orbit_eV_per_atom": -1.42, "band_gap_with_spin_orbit_eV": 0.69, "least_direct_gap_with_spin_orbit_eV": 1.3, "dimensions_of_bonding": 3, "is_polar": false, "nearest_neighbours_Å": {"Sc–Se": 2.72, "Tl–Se": 3.25}, "neighbours": {"Tl": "6 Se at 3.25 Å", "Sc": "6 Se at 2.72 Å [ScSe₆ octahedron]", "Se": "3 Sc at 2.72 Å and 3 Tl at 3.25 Å"}, "shortest_distances_of_other_pairs_Å": {"Tl–Tl": 3.93, "Sc–Sc": 3.93}, "lowest_mixture_of_other_formulas": [{"formula": "Tl3ScSe3", "space_group": "P2_1/m", "share_of_atoms": 0.583, "formation_energy_eV_per_atom": -1.009, "structure_is_from": "Alexandria"}, {"formula": "Sc2Se3", "space_group": "Fddd", "share_of_atoms": 0.417, "formation_energy_eV_per_atom": -1.976, "structure_is_from": "the Materials Project"}], "energy_above_that_mixture_meV_per_atom": -45}, "notes_on_the_results": {"notes": ["Through its 6 Se, Tl shares edges with 6 Tl and 6 Sc, and corners with 6 Sc. Through its 6 Se, Sc shares edges with 6 Tl and 6 Sc, and corners with 6 Tl.", "Another structure of this formula, one built by analogy with a form of TlScS₂, in space group P6_3/mmc, lies 1 meV per atom below the crystal, which counts as a tie, and has nearly the same volume.", "The relaxed crystal is itself among the listed phases, one from the Materials Project, and the Materials Project or the COD lists a sample in its space group.", "No moments survive from a start with parallel spins.", "The band gap is indirect, from the zone-boundary point k = (0, 0, 1.5) to the zone-boundary point k = (0.5, 0, 0.5). The least direct gap lies at the zone-boundary point k = (0, 0, 1.5). Here k is in the reciprocal axes of the conventional cell."]}, "run_times": {"relaxation_and_ground_state": ["Our DFT code, r²SCAN+rVV10 single point, 2 runs (4 atoms): 6 s (100 k-points, spin-polarised) and 6 s (196 k-points) on 4 vCPUs (AMD EPYC).", "Our DFT code, r²SCAN+rVV10 relaxation, 2 runs (4 atoms): 9 s (100 k-points, 6 steps) and 12 s (400 k-points, 3 steps) on 4 vCPUs (AMD EPYC).", "Our DFT code, r²SCAN+rVV10 single point with band energies, 2 runs (4 atoms, 256 k-points): 6 s (bands at 150 k-points) and 7 s (bands at 46 k-points) on 4 vCPUs (AMD EPYC).", "Our DFT code, r²SCAN+rVV10+SOC single point with band energies (4 atoms, 196 k-points, bands at 9 k-points): 9 s on 4 vCPUs (AMD EPYC).", "Our DFT code, r²SCAN+rVV10+SOC single point with band energies (4 atoms, 196 k-points, with a search for the band edges over many further k-points): 4 s on 16 vCPUs (AMD EPYC).", "Together these used 4.7 vCPU-minutes."]}}